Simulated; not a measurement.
{"formula": "LaPtGa", "space_group": "Pnma", "property": "pair of antisites", "of": {"defect": "Ga and Pt on each other's sites", "charge": 0}, "method": {"name": "r²SCAN supercell, relaxed in a fixed cell", "program": "our DFT code", "known_error": "It wasn't checked against measurement; in our tests larger cells changed it by up to 0.52 eV, and may change it by more where the two atoms aren't neighbours or leave their sites."}, "notes": ["Two nearby atoms of unlike elements, from among Ga, La and Pt, were exchanged in a supercell of 48 atoms that repeats every 10.7 Å, and all atoms were relaxed in the fixed cell.", "The values leave out spin–orbit coupling."], "caution": "The crystal's structure or ground state is in some doubt; see the notes after the results.", "values": {"energy_to_exchange_two_nearby_atoms_eV": 0.77}, "structure": {"cell": {"a": 7.28, "b": 4.54, "c": 7.839}, "sites": [["La", "4c", 0.0244, 0.25, 0.1948], ["Pt", "4c", 0.2848, 0.25, 0.9002], ["Ga", "4c", 0.1623, 0.25, 0.5746]], "relaxed_in": "r²SCAN", "starting_structure": "a calculated one from the Materials Project"}, "ground_state": {"method": "r²SCAN", "program": "our DFT code", "energy_above_hull_meV_per_atom": 0, "magnetic_order": "none"}, "notes_on_the_results": {"notes": ["The cheapest pair that stays exchanged is Ga–Pt (2.68 Å), whose exchange takes 0.77 eV.", "The mean distance to the atoms that were nearest to each site goes from 2.70 to 2.90 Å with Pt on Ga's site (3 Pt and 1 Ga, which end at 2.57 to 3.21 Å) and from 2.76 to 2.78 Å with Ga on Pt's site (1 La, 1 Pt and 3 Ga, which end at 2.57 to 3.22 Å). Those atoms are each site's nearest before the swap, and needn't be so afterwards.", "A learned potential (PET-OMat) gave DFT its first guesses, and found no other low minimum by pushing the atoms around this pair, leaving aside any in which it goes back. Also relaxed: Ga–Pt (2.70 Å), 0.02 eV higher; Ga–Pt (2.76 Å), 0.53 eV higher. Part of that comparison is only on the relaxation's coarser k-points. La–Pt (3.11 Å) and La–Pt (3.28 Å) don't count, since on relaxing one of the two atoms goes back to its own site. Further pairs were relaxed only with that potential, which puts Ga–La (3.20 Å), Ga–La (3.38 Å), Ga–La (3.14 Å) and 2 more higher, though it can misrank them.", "The remaining notes are on the crystal's structure and ground state.", "Only estimates put some other structures of this formula higher, so one may still be lower. They rest partly on a stored DFT result in ABINIT's r²SCAN, shifted by a fit to the scale of our DFT code's r²SCAN, and partly on a structure that a learned potential relaxed, and DFT didn't."]}, "run_times": {"this_property": ["The learned potential PET-OMat, relaxations of a supercell with an antisite pair (48 atoms, 10 defect positions): 51 s on 16 vCPUs (AMD EPYC).", "Our DFT code, r²SCAN relaxation in a fixed cell, 6 runs (48 atoms, 16 k-points): from 44 s (4 steps) to 4.4 min (18 steps) on 16 vCPUs, summing to 11 min.", "Our DFT code, r²SCAN single point, 13 runs: from 12 s (12 atoms, 512 k-points) to 4.1 min (48 atoms, 128 k-points) on 16 vCPUs (AMD EPYC), summing to 23 min.", "Our DFT code, r²SCAN single point (12 atoms, 64 k-points): 16 s on 4 vCPUs (AMD EPYC).", "Together these used 9.2 vCPU-hours.", "Its runs, timed or not, include those on the perfect crystal."]}}